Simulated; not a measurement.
{"formula": "Sm2Sn2O7", "space_group": "Fd-3m", "property": "elastic stiffness", "method": {"name": "r²SCAN, from the stresses under strains of about 1% with the atoms relaxed, at 0 K", "program": "our DFT code", "known_error": "In our tests of r²SCAN on semiconductors and insulators without moments, the bulk modulus was typically 6% from the measured one (167 crystals), and the shear modulus 4%, mostly too high (57)."}, "notes": ["The constants are the independent ones, in Voigt's notation.", "The first three moduli are a polycrystal's, as Hill's means of Reuss's and Voigt's bounds, and they give the sound speeds and the Debye temperature. The hydrostatic bulk modulus is a single crystal's, in the limit of zero pressure. The minimum conductivity is Cahill's estimate of what vibrations alone would carry in the same solid fully disordered, at high temperature, and isn't the crystal's.", "An elastically stable crystal can still have unstable vibrations.", "With 4f held in the core, any softening from those electrons' order or their response to a strain is left out. In our tests on 19 such crystals of trivalent lanthanides, eight of them elements, the bulk modulus was typically 4% from the measured one.", "The values leave out spin–orbit coupling.", "The remaining notes are on the crystal's structure and ground state.", "Sm is calculated as trivalent, with its 4f electrons held in the core, so their moment and levels are left out. Its PAW file is pslibrary's, regenerated with an added f projector that was set by agreement with VASP.", "Sm's empty 4f level may really lie below the conduction band, and narrow the gap.", "The gap in r²SCAN is usually too narrow, unless a real 4f level lies inside it.", "The ground state's values with spin–orbit coupling are our DFT code's without it, plus the changes that VASP finds in r²SCAN, since our DFT code can't add it with our PAW files that hold 4f electrons in the core."], "structure": {"origin_choice": 2, "cell": {"a": 10.526}, "sites": [["Sm", "16c", 0, 0, 0], ["Sn", "16d", 0.5, 0.5, 0.5], ["O", "8a", 0.125, 0.125, 0.125], ["O", "48f", 0.4154, 0.125, 0.125]], "relaxed_in": "r²SCAN", "starting_structure": "a calculated one from the Materials Project"}, "values": {"bulk_modulus_GPa": 185, "shear_modulus_GPa": 98.7, "young_modulus_GPa": 251, "poisson_ratio": 0.27, "elastically_stable": true, "elastic_constants_GPa": {"C11": 318, "C12": 119, "C44": 98.1}, "density_g_per_cm3": 7.41, "hydrostatic_bulk_modulus_GPa": 185, "bulk_modulus_bounds_GPa": [185, 185], "shear_modulus_bounds_GPa": [98.6, 98.7], "universal_anisotropy_index": 0.0, "bulk_over_shear_modulus": 1.87, "young_moduli_along_x_y_z_GPa": [253, 253, 253], "linear_compressibilities_along_x_y_z_per_TPa": [1.8, 1.8, 1.8], "longitudinal_sound_speed_km_per_s": 6.54, "transverse_sound_speed_km_per_s": 3.65, "mean_sound_speed_km_per_s": 4.06, "debye_temperature_K": 511, "minimum_lattice_thermal_conductivity_W_per_m_K": 1.4}, "measured": ["Measured: bulk modulus 193.8 GPa (powder, ultrasonic resonance).", "Measured: bulk modulus 194 GPa (polycrystal, ultrasonic resonance)."], "ground_state": {"method": "r²SCAN", "program": "our DFT code", "energy_above_hull_meV_per_atom": 0, "magnetic_order_without_4f_moments": "none"}, "run_times": {"this_property": ["Our DFT code, r²SCAN relaxation in a fixed cell for the elastic constants, 2 runs (22 atoms, 4×4×4 k-mesh, 3 steps): 35 to 37 s each on 4 vCPUs (Intel Xeon)."]}}